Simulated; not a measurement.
{"formula": "Li2Pt(IO3)6", "space_group": "P3", "property": "point defect", "of": {"defect": "Li on Pt's site"}, "method": {"name": "r²SCAN supercell at one k-point, searched from several starting structures in PBEsol, corrected for its size, and set against HSE06's band edges", "program": "VASP 6.6.1, with our DFT code for the band edges and the permittivity, and pydefect 0.10.1 for the correction", "known_error": "This sort of defect wasn't checked systematically, but donors' levels deeper than 0.1 eV were 0.4 eV from measured ones on average, and anion vacancies' 0.6 eV, and localised holes were up to 0.8 eV too deep; formation energies were 0.5 eV off for Schottky and Frenkel pairs, nearly all in halides, and a like calculation of neutral oxygen vacancies was 0.8 eV off."}, "notes": ["Charges from −1 to −3 were calculated, in a supercell of 81 atoms whose images lie 10.7 Å apart. There, at one mean-value k-point, away from Γ, VASP relaxed ten defect structures with PBEsol, and then, with r²SCAN, the best at each charge that the defect held. A relaxation stops, often at its first step in the second functional, once it is predicted to gain under 4 meV more in the first or 8 meV in the second, and that gain is counted. One that runs out of steps may have up to 50 meV left. The size correction (after Kumagai and Oba) uses a static permittivity of 7.0 to 9.1 by axis.", "The remaining notes are on the crystal's structure and ground state.", "In our tests on compounds of Rh, Ir, Pd, Pt or Au with oxygen or a halogen, the gap in r²SCAN was typically 30 to 50% narrower than HSE06's, which may itself be too wide."], "caution": "Some of these results are doubtful; see the notes after them.", "structure": {"cell": {"a": 9.285, "c": 5.289}, "sites": [["Li", "1a", 0, 0, 0], ["Li", "1b", "1/3", "2/3", 0.4549], ["Pt", "1c", "2/3", "1/3", 0.553], ["I", "3d", 0.0072, 0.3612, 0.9132], ["I", "3d", 0.3048, 0.3024, 0.4236], ["O", "3d", 0.057, 0.2149, 0.7768], ["O", "3d", 0.1135, 0.5337, 0.6994], ["O", "3d", 0.1717, 0.7229, 0.2343], ["O", "3d", 0.2189, 0.1233, 0.2195], ["O", "3d", 0.463, 0.2088, 0.7655], ["O", "3d", 0.5294, 0.3875, 0.3231]], "relaxed_in": "r²SCAN", "starting_structure": "a guess, made by putting other elements into another crystal's structure, and relaxing or resizing it with learned potentials"}, "values": {"host_band_gap_eV": 3.54, "stable_charges": [0, -1, -2, -3], "further_charges_may_be_stable": true, "transition_levels": [{"charges": "0/-1", "above_valence_band_eV": null, "below_conduction_band_eV": null}, {"charges": "-1/-2", "above_valence_band_eV": null, "below_conduction_band_eV": null}, {"charges": "-2/-3", "above_valence_band_eV": 1.5, "below_conduction_band_eV": 2.03, "kind": "hole localised at the defect"}], "formation_energy_with_fermi_level_at_valence_band_top_eV": {"0": null, "-1": 4.04, "-2": 5.18, "-3": 6.68}, "formation_energy_with_fermi_level_in_mid_gap_eV": 1.38, "growth_for_these_energies": {"chemical_potentials_from_elements_at_0_K_eV": {"Li": -4.15, "Pt": -1.88}, "in_equilibrium_with": ["solid PtO₂ from the Materials Project", "solid LiIO₃ from the Materials Project"]}, "unpaired_electrons": {"-1": 0, "-2": 1, "-3": 0}, "capture_of_a_carrier": {"charge_before": -2, "captures": "electron", "zero_phonon_line_eV": 2.03, "relaxation_energy_eV": 1.35, "mean_phonon_energy_meV": 46, "huang_rhys_factor": 29.4, "classical_barrier_to_nonradiative_capture_eV": 0.08, "emission_peak_if_radiative_eV": null, "emission_width_at_300_K_eV": null}}, "ground_state": {"method": "r²SCAN", "program": "our DFT code", "energy_above_hull_meV_per_atom": 0, "magnetic_order": "none"}, "notes_on_the_results": {"notes": ["Aligned by the mean electrostatic potential, HSE06's valence-band top lies 0.78 eV below r²SCAN's, and its conduction-band bottom 0.40 eV above r²SCAN's, whose gap is 2.35 eV with the supercell's settings. These values leave out spin–orbit coupling, which narrows the ground state's gap by 0.04 eV. Unless it is said below, a deep level stays put while those edges move, so its depth changes by that edge's shift.", "The level (0/−1) isn't settled: at a charge of 0, its hole might trap itself in so polar a crystal, and no distortion that would trap it was calculated. The level (−1/−2) isn't settled, since if the localised hole comes out too deep, it comes out too near the valence band. The crossing (−1/−3) doesn't depend on that, and lies 1.32 eV above the valence-band top. At the level (−2/−3) the hole is localised on a pair of O that were 2.72 Å apart. Its energy is taken from the orbital that it empties, in the distorted cell with that orbital filled, since r²SCAN would spread it out, and moves with the valence-band top from r²SCAN to HSE06. It isn't known whether the defect can turn positive.", "At a charge of −3, it has 6 O at 2.10 Å, where Pt had 6 O at 2.00 Å, and lies 0.4 Å off the site. At a charge of −1, it has 6 O at 1.94 to 2.36 Å, where Pt had 6 O at 2.00 Å, and lies 0.6 Å off the site, and one O atom has moved 1.2 Å off its site, and two O have formed a bond of 1.41 Å. At a charge of −2 the defect has the localised hole. It is shared by two O, which close from 2.72 to 2.40 Å and hold 57% and 33% of its orbital.", "By these energies the crystal can't form from I₂ and O₂ at 1000 K and 1 bar (−1.06 eV for I and −1.10 eV for O), so the growth that needs the least of those gases is taken, whether or not it is the best.", "At a charge of −2 the defect can capture an electron from the conduction-band bottom, which frees 2.03 eV. The atoms then move, by 5.1 amu^½ Å in mass-weighted distance, and give 1.35 eV to phonons, so the emission peaks at 0.68 eV. Of that relaxation, 0.30 eV is the correction for the cell's size, mostly for the ions' polarisation beyond it. The motion and its forces are only those within the cell. By the forces that set off that motion, the phonons' mean energy is 46 meV, and so the Huang–Rhys factor is 29. That makes the band 0.59 eV wide at half its height in the cold, and 0.70 eV at 300 K. The two states' parabolas cross 0.08 eV up, which is the classical barrier to capture without light. Any error in HSE06's gap passes into these energies. Stiff modes rule the phonons' mean energy, so the Huang–Rhys factor is a lower bound. By these energies so much of what the capture frees goes to phonons that it would hardly give light, so its peak and width are only for information. The electron is taken from its band's edge, though by this method it first traps itself in this crystal, by 0.83 eV, which would lower the zero-phonon line by as much. In our tests in GaN, this method's emission peaks were 0.15 to 0.9 eV too low.", "These further numbers aren't settled. With a calculated band mass of 2.6 free-electron masses, a hydrogen-like model would bind the hole at a charge of 0 by roughly 0.5 eV, though it doesn't hold for so tight an orbit.", "By this method a hole also traps itself in the perfect crystal, by perhaps 0.27 eV, so no more than the rest of its depth binds it to the defect.", "These numbers aren't settled, and are only for information. With the Fermi level at the valence-band top, the formation energy came out at 3.79 eV or less at a charge of 0. A bound isn't a run's energy, but that of the next charge with a weakly bound carrier added. Counted from the valence-band top, the runs put the level (−1/−2) at 1.14 eV.", "With the Fermi level less than 1.31 eV below the conduction-band bottom its energy is below zero, so it would form until it had pushed the Fermi level back.", "The size correction reaches 2.1 eV, so the energy at a charge of −3 is less sure. The charge −2 is stable by only 0.18 eV, which is within this method's error, so it may not be stable at all. This Li has no valence electron left to give once the defect's charge is −3, so at −1 the further holes are on the host's atoms. Only the nearest neighbours are listed, so longer bonds may be left out. In such a compound of Pt, HSE06's gap may be too wide as well as too narrow, and the levels' depths err with it. The edges' error also passes into the formation energies of charged states, and of those with a shallow or localised carrier."]}, "run_times": {"this_property": ["Our DFT code, r²SCAN single point (27 atoms, 36 k-points): 47 s on 4 vCPUs (Intel Xeon).", "Our DFT code, HSE06 single point with band energies (27 atoms, 36 k-points, bands at 4 k-points): 3.2 min on 16 vCPUs (AMD EPYC).", "Our DFT code, r²SCAN single point with band energies (27 atoms, 48 k-points, bands at 4 k-points): 47 s on 4 vCPUs (Intel Xeon).", "Our DFT code, r²SCAN DFPT Γ-point phonons, permittivity and Born charges with their ground state (27 atoms, 36 k-points, further k-points of its own for the field's response): 3.4 min on 16 vCPUs (Intel Xeon).", "pydefect, finite-size charge corrections, 20 runs: 2 to 4 s each on 4 vCPUs, summing to 45 s.", "Its runs, timed or not, include those on the perfect crystal, and any on an element, but not those behind its hull of competing phases."]}}